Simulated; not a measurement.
{"step": "SiBrCl2* → SiCl2* + Br*", "face": "tetragonal MoSi₂(110)", "about": "Part of a network of reactions for the thermal atomic layer deposition of MoSi2 on itself. The slab was cut from the crystal at rev-vdW-DF2's lattice (a = 3.215, c = 7.867 Å), and is 6.8 Å thick, with its lowest 50% of atoms held and Mo and Si outermost. In rev-vdW-DF2 its surface energy is 8% above that of the lowest face that was tried, (112), at chemical potentials midway between those of the film's equilibria with its two neighbouring solids. In rev-vdW-DF2's tests of this slab with Cl, CO and an adatom, a finer k-mesh than the energies' moved an energy of adsorption by up to 0.005 eV (0.2%), a wider cell (where the site was the same) by 0.007 eV (0.3%), and more held layers by 0.04 eV (2.1%), where the percentages are of those energies' mean size. The film is taken to be this form of the crystal, though it may grow in another, or be amorphous.", "method": "Plane-wave PAW DFT in our DFT code. rev-vdW-DF2 made the structures and vibrations, from starts that learned potentials proposed, and r²SCAN+rVV10, optB88-vdW and RPBE are single points on those structures. optB88-vdW is close kin to rev-vdW-DF2, so their agreement shows little, and RPBE has no dispersion, so it binds large fragments too weakly. A star marks what is adsorbed. Each fragment is alone in its cell on a clean face, where a film that grows is crowded and rough. Energies are electronic, with no zero-point energy unless they say so. The slab is Mo28Si56, with its lowest 42 atoms held, in a cell of 1.25 nm² by 25 Å, with a dipole correction. Its k-mesh is 2×2 shifted for structures and 3×3 for energies, which are extrapolated from a Gaussian smearing of 0.2 eV. Each energy had a search for lower electronic states. rev-vdW-DF2's also tested for a magnet, and the other methods have spin only where it found one. Wavenumbers are with the slab held still, so by the reduced mass the stretch of a bond to one of its atoms is too low, by up to about half where that atom is much the lighter. Reactants and products are each at their lowest found, and apart, from runs that aren't among those timed here. Atoms count as bonded within 1.22 times the sum of their covalent radii plus 0.1 Å, and hollows of different stacking aren't told apart.", "search": "The learned potential PET-MAD began 18 scans and 40 guesses with the bonds half made, and refined the lowest, which it also tried at 24 other places. Another learned potential climbed from 32 copies of the lowest tops. DFT tried 3 of the lowest paths, and a lower one may exist. Moves between sites and conformers are taken to be faster than the step. One calculator jumped between all these structures, which is the likely cause of any warning on its trajectory's energy.", "known_errors": ["Against 15 barriers of small molecules on Ru, Rh, Ir and NiAl, derived from measurements (three are those of functionals that match molecular beams, one of them RPBE), the mean absolute error was 0.41 eV (46% of the mean size) in rev-vdW-DF2, 0.50 (55%) in r²SCAN+rVV10, 0.35 (39%) in optB88-vdW and 0.16 (18%) in RPBE. On average rev-vdW-DF2 put the 7 from the gas 0.56 eV (77%) too low, the 5 splittings on the surface 0.29 eV (31%) too low and the 3 recombinations 0.28 eV (22%) too high. In rev-vdW-DF2, 29 differences between them of over 0.2 eV (0.87 on average) were 58% off, and 86% had the right sign. So rev-vdW-DF2 missed our pass mark (0.2 eV and 25%, with differences under 50% off and 85% right in sign). RPBE met it. Trends between faces are barely tested. No measured case had a halogen, a precursor or a large ligand, or was on Mo or a silicide.", "A random 162 steps were searched again on PET-MAD alone, about three times as hard and from another seed. In rev-vdW-DF2 its top was over 0.1 eV lower (about 14% of a typical barrier) in 24, and that much higher in 11. Only 10 of the lower ones were converged saddles that lead to the products, and those were at most 0.5 eV lower.", "As a test of the program alone, VASP made r²SCAN+rVV10 single points on the same structures for 1099 steps of smaller fragments without spin. Its barriers differed from our DFT code's by a mean 0.004 eV (0.6% of their mean size), and by at most 0.03."], "outcome": "The top is a saddle that was converged on DFT's forces, with a negative curvature along its mode. DFT relaxations from its two sides gave the structures before and after it. Those could stop at 0.05 eV/Å, so either may be a shelf and no true minimum.", "top_above_the_reactants_eV": {"rev-vdW-DF2": 0.05, "r²SCAN+rVV10": -0.01, "optB88-vdW": 0.0, "RPBE": -0.12, "range": "0.17 eV, of values near zero (0.06 eV without RPBE)"}, "reaction_energy_eV": {"rev-vdW-DF2": -0.11, "r²SCAN+rVV10": -0.31, "optB88-vdW": -0.13, "RPBE": -0.25, "range": "0.20 eV, 100% of their mean size (0.20 eV without RPBE)", "signs": "agree"}, "rates": {"about": "By transition-state theory, at kT/h over the highest in free energy of the top and the two sides, with no tunnelling, diffusion or count of equivalent paths. Where two fragments meet, a constant is per site, and is to be multiplied by both coverages. The adsorbate's atoms vibrate harmonically on a rigid slab, with imaginary modes and those under 50 cm⁻¹ raised to that, which understates the entropy of what is loosely bound.", "°C": [200, 300, 400], "forward": {"rev-vdW-DF2_zero_point_change_to_the_top_eV": 0.0, "rev-vdW-DF2_prefactor_over_the_top_at_300_°C_per_s": "6.1e+12", "log10_rate_constant_per_s": {"rev-vdW-DF2": [12.2, 12.3, 12.4], "r²SCAN+rVV10": [12.9, 12.9, 12.9], "optB88-vdW": [12.8, 12.8, 12.8], "RPBE": [13.0, 13.1, 13.1], "range": [0.8, 0.8, 0.7], "range_without_RPBE": [0.7, 0.6, 0.5]}}, "backward": {"rev-vdW-DF2_zero_point_change_to_the_top_eV": -0.01, "rev-vdW-DF2_prefactor_over_the_top_at_300_°C_per_s": "3.1e+12", "log10_rate_constant_per_s": {"rev-vdW-DF2": [10.8, 11.1, 11.3], "r²SCAN+rVV10": [9.5, 10.0, 10.4], "optB88-vdW": [11.2, 11.4, 11.6], "RPBE": [10.1, 10.6, 11.0], "range": [1.7, 1.4, 1.2], "range_without_RPBE": [1.7, 1.4, 1.2]}}}, "in_rev-vdW-DF2": {"apart": {"SiBrCl2*": "Cl to 1 Mo; Si to 1 Mo and 1 Si; Br to 1 Mo", "Br*": "Br to 1 Mo", "SiCl2*": "Cl to 1 Mo; Si to 2 Mo and 2 Si"}, "along_the_path": {"before": {"eV_against_the_top_on_the_structures_mesh": -0.01, "parting_Si2–Br4_Å": 2.67, "bonded": "Si to 1 Mo; Br to 1 Mo"}, "top": {"eV_against_the_top_on_the_structures_mesh": 0.0, "parting_Si2–Br4_Å": 3.04, "bonded": "Si to 1 Mo; Br to 1 Mo"}, "after": {"eV_against_the_top_on_the_structures_mesh": -0.04, "parting_Si2–Br4_Å": 3.91, "bonded": "Si to 1 Mo; Br to 1 Mo"}}, "at_the_top": {"bonds_to_the_slab_Å": {"Si2–Mo(s)": [2.42], "Br4–Mo(s)": [2.65]}, "own_bonds_Å": {"Cl1–Si2": 2.09, "Si2–Cl3": 2.08}, "bader_charge_e": -0.57, "bader_charges_e": {"Cl1": -0.73, "Si2": 1.4, "Cl3": -0.73, "Br4": -0.5}, "work_function_eV": {"clean": 4.45, "with_it": 5.08}, "d_band_centre_of_the_bonded_atoms_when_clean_eV": -0.11, "largest_move_of_a_slab_atom_Å": 0.12, "wavenumbers_cm-1": "40i 25 33 48 76 121 129 130 168 232 498 503", "structure_Å": "Cl1 0.00 0.00 3.55; Si2 -1.60 0.37 2.27; Cl3 -3.23 0.61 3.56; Br4 -1.04 3.35 2.49; Mo(s) -1.71 -0.22 -0.08; Mo(s) -0.87 4.13 -0.04"}}, "notes": ["In RPBE the top lies below the reactants or the products, so the barrier is only the rise to the higher of those."], "run_times": ["a search for a fragment's poses with the learned potential PET-MAD (88 atoms): 403 s on 16 vCPUs (AMD EPYC).", "a search for a step's saddles with the learned potential PET-MAD (88 atoms): 333 s on 16 vCPUs (AMD EPYC).", "rev-vdW-DF2 search for a saddle and its ends in our DFT code, with the learned potential PET-MAD choosing the steps, 2 runs (88 atoms): 234 to 703 s each on 16 vCPUs (AMD EPYC, Intel Xeon).", "rev-vdW-DF2 relaxation of a slab in our DFT code (84 atoms): 23 s on 16 vCPUs (AMD EPYC).", "rev-vdW-DF2 single point on a slab in our DFT code, with a search for lower electronic states, 3 runs (84 to 88 atoms): 23 to 753 s each on 16 vCPUs (AMD EPYC, Intel Xeon).", "r²SCAN+rVV10 single point on a slab in our DFT code, with a search for lower electronic states, 2 runs (84 to 88 atoms): 89 to 121 s each on 16 vCPUs (AMD EPYC).", "optB88-vdW single point on a slab in our DFT code, with a search for lower electronic states, 2 runs (84 to 88 atoms): 34 to 35 s each on 16 vCPUs (AMD EPYC).", "RPBE single point on a slab in our DFT code, with a search for lower electronic states, 2 runs (84 to 88 atoms): 37 to 122 s each on 16 vCPUs (AMD EPYC, Intel Xeon).", "searches for saddles and their ends with a learned potential, and not DFT (88 atoms): 17 s on one shared H100.", "rev-vdW-DF2 force constants of an adsorbate by finite differences in our DFT code (88 atoms): 411 s on 16 vCPUs (AMD EPYC)."]}